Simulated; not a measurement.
{"formula": "C9H9Br2CuN2", "space_group": "C2/m", "property": "band gap", "method": {"name": "HSE06, without phonons or spin–orbit coupling, but for the values that name the coupling", "program": "dft", "known_error": "In our tests on 80 compounds of Cu or Ag, HSE06 missed the measured gap by 0.35 eV on average, and was usually too narrow."}, "notes": ["Coordinates of k are in the reciprocal axes of the conventional cell.", "The remaining notes are on the crystal's structure and ground state.", "r²SCAN binds monovalent Cu in halides too weakly against divalent Cu and the metal, by 0.3 to 0.5 eV for each Cu atom in our tests against measurement. So it makes the real CuCl, CuBr and CuI unstable, and halides with less Cu too stable."], "structure": {"cell": {"a": 15.306, "b": 6.165, "c": 10.927, "beta": 97.45}, "sites": [["N", "4i", 0.1091, 0, 0.5449], ["N", "4i", 0.2101, 0, 0.775], ["H", "4i", 0.0015, 0, 0.6405], ["H", "4i", 0.0926, 0, 0.8491], ["H", "4i", 0.1973, 0, 0.3585], ["H", "4i", 0.2167, 0, 0.9664], ["H", "4i", 0.3612, 0, 0.3711], ["H", "4i", 0.386, 0, 0.7662], ["H", "4i", 0.4531, 0, 0.5765], ["H", "8j", 0.1965, 0.3558, 0.0934], ["Cu", "4g", 0, 0.288, 0], ["C", "4i", 0.0729, 0, 0.6476], ["C", "4i", 0.1228, 0, 0.7649], ["C", "4i", 0.1984, 0, 0.5546], ["C", "4i", 0.2394, 0, 0.4465], ["C", "4i", 0.2523, 0, 0.671], ["C", "4i", 0.2618, 0, 0.8973], ["C", "4i", 0.3297, 0, 0.4547], ["C", "4i", 0.3443, 0, 0.6783], ["C", "4i", 0.3818, 0, 0.5704], ["Br", "4i", 0.0921, 0, 0.121], ["Br", "4i", 0.4252, 0, 0.1441]], "relaxed_in": "r²SCAN+rVV10", "starting_structure": "a measured one from the Crystallography Open Database"}, "values": {"band_gap_eV": 1.22, "gap_type": "indirect", "valence_top_at": "zone-boundary point k = (1, 0, 0)", "conduction_bottom_at": "Γ", "least_direct_gap_eV": 1.27, "least_direct_gap_at": "zone-boundary point k = (1, 0, 0)", "band_gap_with_spin_orbit_eV": 1.21}, "ground_state": {"method": "r²SCAN+rVV10", "program": "dft", "energy_above_hull_meV_per_atom": 247, "band_gap_eV": 0.34, "magnetic_order": "none"}, "notes_on_the_results": {"notes": ["The gap with spin–orbit coupling is HSE06's, less the 0.01 eV that the coupling takes from the gap in r²SCAN on this structure."]}, "run_times": {"this_property": ["HSE06 single point with band energies (46 atoms, 30 k-points, bands at 8 k-points): 39 s on 32 vCPUs (AMD EPYC).", "r²SCAN single point, 2 runs (46 atoms): 7 s (24 k-points) and 12 s (72 k-points) on 16 vCPUs (AMD EPYC).", "r²SCAN single point with band energies, 3 runs (46 atoms, 50 k-points): from 11 s (bands at 34 k-points) to 25 s (bands at 101 k-points) on 16 vCPUs (AMD EPYC), summing to 52 s.", "r²SCAN+SOC single point with band energies (46 atoms, 30 k-points, with a search for the band edges over many further k-points): 27 s on 16 vCPUs (AMD EPYC).", "Together these used 47 vCPU-minutes.", "Of these, the runs added for a study of the band edges with spin–orbit coupling (methods run: r²SCAN, r²SCAN+SOC) used 26 vCPU-minutes.", "A calculation may also rest on runs that weren't added for it."]}}